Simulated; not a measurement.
{"formula": "ZrNi6Si4", "space_group": "P-6m2", "property": "band gap", "method": {"name": "HSE06, without phonons or spin–orbit coupling", "program": "dft", "known_error": "In our tests HSE06 closed several narrow gaps, of up to 0.3 eV, and an optical one of 0.75 eV. A zero can also be false where the real crystal has a lower symmetry."}, "structure": {"cell": {"a": 6.522, "c": 3.592}, "sites": [["Zr", "1a", 0, 0, 0], ["Ni", "3j", 0.5347, 0.4653, 0], ["Ni", "3k", 0.2022, 0.7978, 0.5], ["Si", "1c", "1/3", "2/3", 0], ["Si", "3k", 0.8066, 0.1934, 0.5]], "relaxed_in": "r²SCAN", "starting_structure": "a guess, made by putting other elements into another crystal's structure, and relaxing or resizing it with learned potentials"}, "values": {"band_gap_eV": 0.0}, "ground_state": {"method": "r²SCAN", "program": "dft", "energy_above_hull_meV_per_atom": 1, "band_gap_eV": 0.0, "magnetic_order": "none"}, "run_times": {"this_property": ["HSE06 single point with band energies (11 atoms, 128 k-points, bands at 4 k-points): 50 s on 16 vCPUs (AMD EPYC)."]}}